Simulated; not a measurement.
{"formula": "C14H15AlBCl4NO2", "space_group": "P-1", "property": "Bader charges", "method": {"name": "r²SCAN+rVV10, with Bader's analysis of the density", "program": "our DFT code", "known_error": "In our tests on over 100 crystals, our DFT code's and VASP's mean charges of an element differed by 0.01 e in the median, and by about 0.3 e at most, in perchlorates, where our DFT code's match a calculation with all the electrons."}, "notes": ["Sites are numbered by element in the order of the structure's list, and are given only where an element's atoms differ by 0.05 e or more.", "A Bader charge is not an oxidation state: in a salt it's usually smaller, and in an alloy it also counts how the atoms share the space.", "Our own script averages the atoms' charges, and gives any maximum of the density on a bond between two like atoms of a non-metal or metalloid to those atoms.", "The remaining notes are on the crystal's structure and ground state.", "In a crystal of molecules, the gap in r²SCAN+rVV10 was typically 35 to 45% narrower than by G₀W₀ in our tests."], "structure": {"cell": {"a": 6.794, "b": 7.574, "c": 17.207, "alpha": 84.74, "beta": 85.98, "gamma": 79.06}, "sites": [["N", "2i", 0.1982, 0.0992, 0.3332], ["H", "2i", 0.0271, 0.9411, 0.408], ["H", "2i", 0.099, 0.5805, 0.8695], ["H", "2i", 0.1055, 0.2178, 0.3469], ["H", "2i", 0.1799, 0.8472, 0.7041], ["H", "2i", 0.1829, 0.5035, 0.1952], ["H", "2i", 0.2238, 0.0158, 0.4527], ["H", "2i", 0.2871, 0.8142, 0.1046], ["H", "2i", 0.2824, 0.8384, 0.3883], ["H", "2i", 0.3133, 0.9546, 0.8184], ["H", "2i", 0.4184, 0.919, 0.2167], ["H", "2i", 0.4162, 0.233, 0.2729], ["H", "2i", 0.3872, 0.7409, 0.9779], ["H", "2i", 0.4322, 0.1996, 0.3765], ["H", "2i", 0.4694, 0.5749, 0.8577], ["H", "2i", 0.5113, 0.013, 0.3192], ["Al", "2i", 0.1953, 0.4399, 0.6246], ["B", "2i", 0.1026, 0.156, 0.9339], ["C", "2i", 0.0236, 0.0807, 0.8647], ["C", "2i", 0.0546, 0.3845, 0.1073], ["C", "2i", 0.08, 0.9223, 0.7465], ["C", "2i", 0.1036, 0.2932, 0.041], ["C", "2i", 0.1255, 0.0419, 0.2624], ["C", "2i", 0.1533, 0.9838, 0.8102], ["C", "2i", 0.1828, 0.8888, 0.1457], ["C", "2i", 0.1812, 0.9626, 0.4011], ["C", "2i", 0.2141, 0.4303, 0.1431], ["C", "2i", 0.2587, 0.9489, 0.2092], ["C", "2i", 0.3005, 0.2489, 0.0108], ["C", "2i", 0.4058, 0.1392, 0.3241], ["C", "2i", 0.4115, 0.3853, 0.113], ["C", "2i", 0.4595, 0.2925, 0.0456], ["O", "2i", 0.0218, 0.7667, 0.0058], ["O", "2i", 0.3024, 0.1616, 0.9437], ["Cl", "2i", 0.1217, 0.5397, 0.3488], ["Cl", "2i", 0.2324, 0.6925, 0.5635], ["Cl", "2i", 0.3059, 0.2171, 0.5561], ["Cl", "2i", 0.346, 0.4078, 0.732]], "relaxed_in": "r²SCAN+rVV10", "starting_structure": "a measured one from the Crystallography Open Database"}, "values": {"mean_charges_e": {"N": -1.09, "H": 0.11, "Al": 2.46, "B": 2.26, "C": 0.06, "O": -1.37, "Cl": -0.83}, "charges_of_unlike_sites_e": {"H1": 0.09, "H2": 0.07, "H3": 0.46, "H4": 0.08, "H5": 0.08, "H6": 0.09, "H7": 0.08, "H8": 0.1, "H9": 0.06, "H10": 0.09, "H11": 0.08, "H12": 0.09, "H13": 0.11, "H14": 0.05, "H15": 0.08, "C1": -0.68, "C2": 0.01, "C3": -0.01, "C4": 0.47, "C5": 0.2, "C6": -0.02, "C7": -0.02, "C8": 0.22, "C9": -0.04, "C10": 0.01, "C11": 0.46, "C12": 0.23, "C13": -0.04, "C14": 0.01}, "mean_basin_volumes_Å3": {"N": 8.8, "H": 6.0, "Al": 4.5, "B": 2.3, "C": 10.6, "O": 16.6, "Cl": 35.5}}, "ground_state": {"method": "r²SCAN+rVV10", "program": "our DFT code", "energy_above_hull_meV_per_atom": 172, "magnetic_order": "none"}, "run_times": {"this_property": ["Our DFT code, r²SCAN+rVV10 single point with Bader charges (76 atoms, 50 k-points): 66 s on 16 vCPUs (Intel Xeon)."]}}